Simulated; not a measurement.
{"formula": "V2RuIr", "space_group": "Cmcm", "property": "electric field gradients and quadrupole couplings", "method": {"name": "r²SCAN", "program": "dft", "known_error": "These runs use the DFT code's usual PAW data, as the ground state did."}, "notes": ["The gradients are for atoms at rest. Vzz is the tensor's principal value of largest size. A coupling is the size of eQVzz/h, for the isotope's tabulated quadrupole moment Q (Stone, IAEA, INDC(NDS)-0833, 2021).", "Spin–orbit coupling is left out, which can move the gradients at and beside Ir. In our tests it moved some heavy elements' by next to nothing, and Bi's in Bi₂Se₃ by over half.", "The gradients are those of the magnetic state, whose order, uneven filling of the orbitals or slight distortion can give a site a gradient or an asymmetry that the structure's symmetry forbids. Where it makes a site's atoms differ, the largest is given. An NQR line leaves out the hyperfine field of that order, which would split it.", "The remaining notes are on the crystal's structure and ground state.", "r²SCAN can give a metal moments that are too large, or that the real one lacks, and can choose the wrong order."], "caution": "Some of these results are doubtful; see the notes after them.", "values": {"sites": {"V": {"Vzz_1e21_V_per_m2": -0.79, "asymmetry": 0.32, "isotope": "51V", "quadrupole_coupling_size_MHz": 0.994, "highest_NQR_line_MHz": 0.211}, "Ru": {"Vzz_1e21_V_per_m2": -1.96, "asymmetry": 0.99, "isotope": "101Ru", "quadrupole_coupling_size_MHz": 21.8, "highest_NQR_line_MHz": 5.79}, "Ir": {"Vzz_1e21_V_per_m2": 4.33, "asymmetry": 0.6, "Vzz_axis": "along a (towards a neighbouring Ru)", "isotope": "191Ir", "quadrupole_coupling_size_MHz": 85.4, "highest_NQR_line_MHz": 45.2}}}, "structure": {"cell": {"a": 5.788, "b": 6.605, "c": 5.676}, "sites": [["V", "8e", 0.2144, 0, 0], ["Ru", "4c", 0, 0.2808, 0.25], ["Ir", "4c", 0, 0.7187, 0.25]], "relaxed_in": "r²SCAN", "starting_structure": "a calculated one from the Alexandria database"}, "ground_state": {"method": "r²SCAN", "program": "dft", "energy_above_hull_meV_per_atom": 0, "magnetic_order": "antiferromagnetic"}, "notes_on_the_results": {"notes": ["At Ir, a coarser mesh of k-points changes the gradient by 6%.", "By Löwdin's projections in the DFT code, Ir's d orbitals hold 7.93 electrons, and dxy + dx²−y² − (dxz + dyz)/2 − dz² is −0.01, with z along the axis of Vzz. These counts move charge from anions to cations, so they compare only between sites with like neighbours, and to about 0.03 electron. A positive imbalance makes Vzz more positive, but uneven p orbitals, which aren't counted, often outweigh it.", "The gradient at Ir is less sure than the known error says.", "At V and Ru, a coarser mesh of k-points may change the gradient by up to a quarter, or by 0.04 × 10²¹ V/m² where it is small.", "Where the asymmetry is near 1, Vzz's sign and axis say little."]}, "run_times": {"this_property": ["r²SCAN single point with electric field gradients (16 atoms, 864 k-points, spin-polarised): 60 s on 16 vCPUs (Intel Xeon).", "r²SCAN single point with electric field gradients on a coarser k-mesh as a check (16 atoms, 420 k-points, spin-polarised): 36 s on 16 vCPUs (Intel Xeon).", "r²SCAN single point (16 atoms, 432 k-points, spin-polarised): 1.7 min on 16 vCPUs (Intel Xeon).", "Together these used 52 vCPU-minutes."]}}